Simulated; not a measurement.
{"formula": "CaPtGa", "space_group": "P6_3/mmc", "property": "orbital make-up of the electronic states", "method": {"name": "r²SCAN, with Löwdin's projections of the states", "program": "our DFT code", "known_error": "In our tests on 61 crystals, our DFT code and VASP agreed within 0.05 eV on a centre and 1 point on a share nine times in ten, but another choice of orbitals often changes a share by 10 to 60% of itself, and typically moves a centre by 0.1 eV, or by 0.3 for an early metal's d and 0.7 for a metal's p."}, "notes": ["Our DFT code projects the states on free atoms' orbitals, made orthogonal by Löwdin's method, and our own script averages over energy, so counts and shares are approximate.", "A shell's centre is the mean energy of the middle 80% of its filled states, over all its element's atoms, and its marks are the means around their 10% and 90% points. Its count includes its share of the bonds, so a formally empty shell has one too.", "Energies are from the Fermi level, and states are counted down to −12 eV, or −17 for Ga 4s and Ga 4p. A shell may have gaps between its marks, so its centre is a mean and needn't be a level. Weight in a distant band can pull a mark far out, and the centre too.", "Densities of states are of both spins, and are converged to about 5%, except beside narrow peaks and in dips. Those at the Fermi level are averaged over about 0.1 eV, so beside a steep edge they take in its tail.", "The rest of the states lies in shells that aren't named, such as most elements' outer s, or in no orbital, as between the atoms. Most metals' empty p shells aren't projected on, so their neighbours' counts and shares take in part of that weight.", "The empty d shell of Ca is projected on for the shares, and not for the counts.", "The d shell of Ca is wide enough to take in part of the neighbours' states, so its weight at the Fermi level can be too high.", "These states are calculated without spin–orbit coupling, which would split Pt 5d."], "structure": {"cell": {"a": 4.328, "c": 7.784}, "sites": [["Ca", "2a", 0, 0, 0], ["Pt", "2c", "1/3", "2/3", 0.25], ["Ga", "2d", "1/3", "2/3", 0.75]], "relaxed_in": "r²SCAN", "starting_structure": "a calculated one from the Open Quantum Materials Database"}, "values": {"filled_shells": {"Pt 5d": {"electrons_per_atom": 9.2, "centre_eV": -3.29, "lower_mark_eV": -4.5, "upper_mark_eV": -2.3}, "Ga 4s": {"electrons_per_atom": 1.5, "centre_eV": -6.54, "lower_mark_eV": -8.2, "upper_mark_eV": -1.6}, "Ga 4p": {"electrons_per_atom": 2.4, "centre_eV": -2.8, "lower_mark_eV": -4.7, "upper_mark_eV": -0.3}}, "states_at_the_fermi_level_per_eV_per_atom": 0.6, "mean_states_per_eV_per_atom_in_ranges_from_the_fermi_level": {"−1.5 to 0 eV": 0.37, "−0.3 to 0 eV": 0.53, "0 to 0.3 eV": 0.58, "0 to 1.5 eV": 0.52}, "shares_at_the_fermi_level_percent": {"Ga 4p": 49, "Ca 3d": 21, "Pt 5d": 16, "Ga 4s": 4, "the rest": 10}, "states_at_the_fermi_level_per_eV_per_atom_of_its_element": {"Ca 3d": 0.38, "Pt 5d": 0.28, "Ga 4s": 0.069, "Ga 4p": 0.9}}, "ground_state": {"method": "r²SCAN", "program": "our DFT code", "energy_above_hull_meV_per_atom": 59, "magnetic_order": "none"}, "notes_on_the_results": {"notes": ["Within 1.5 eV of the Fermi level the density of states, per eV and atom and averaged over about 0.1 eV, is highest (0.69) at the upper end of that range. Within 1.5 eV of the Fermi level it is lowest (0.24) at −1.20 eV.", "The remaining notes are on the crystal's structure and ground state.", "The crystal lies 59 meV per atom above another structure of this formula, a measured one (COD 1527281) in space group Pnma."]}, "run_times": {"this_property": ["Our DFT code, r²SCAN single point with density of states, 2 runs (6 atoms, 500 k-points, 2,916-point k-mesh for the density of states): 45 to 50 s each on 4 vCPUs (Intel Xeon).", "Of these, the runs added for the analysis of the shells (methods run: r²SCAN) used 3.3 vCPU-minutes.", "Of these, the runs added for the analysis of the Fermi level (methods run: r²SCAN) used 3.0 vCPU-minutes.", "A calculation may also rest on runs that weren't added for it."]}}